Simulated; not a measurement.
{"material": "amorphous SiO₂/largely crystalline HfO₂ with an oxide layer of Rb", "family": "dipole layers between amorphous silica and largely crystalline hafnia", "design": {"dopant": "Rb", "codopant": null, "share": 50}, "added_cations_1e14_per_cm2": {"Rb": 7.26}, "method": "Learned potentials made this structure. NEP89 quenched the two films, and PET-MAD relaxed them, and then, with every mass set to 25 u, melted the middle of the stack at 5000 K, held it at 3200 K for 4.5 ps, cooled it to 1400 K in 9 ps and then to 100 K, and relaxed it. r²SCAN at 500 eV (PAW, Γ point, dipole correction) then relaxed it for up to 12 steps, towards 0.12 eV/Å. Atoms tagged 0 stayed where the potentials put them, and those tagged 2 moved as one body. The undoped stacks' and crystalline oxides' values were calculated beforehand in the DFT code, with the same PAW files. A threshold shift is the vacuum step of a blank, which is the same stack with a layer of HfO₂, less this stack's.", "check_against_measurements": "This method missed its check: for six elements, differences between mean shifts were 0.32 V off, where 0.25 was allowed and predicting no change gives 0.44. That supports a large change's direction, and not its size. The other quantities are unchecked. No measured shift was compared for Rb.", "limits": "There is no silicon channel, gate metal or fixed charge, and the layer was put at the interface by hand. The potentials have no explicit long-range electrostatics. PET-MAD's energies favour large dipoles more than r²SCAN's do, so it probably exaggerates differences between layers. The slab's free faces can set its gap. The melt's height is fixed by an assumed volume for each oxide, which the added thickness mostly repeats.", "note": "This is one small glass. Its step scatters from glass to glass by 0.6 to 1.2 V, depending on the layer, so only the mean of many is a prediction. A state's shares are as the DFT code divides it among the atoms, and another division would give other shares.", "zero_of_the_shifts": "The blank only adds HfO₂ to HfO₂, which should shift nothing, yet its vacuum step lies 0.26 ± 0.05 V from that of the stack with no layer, for an unknown cause. So the zero of these shifts is unsure by about that much, and those from the blank were mostly more negative than the measured ones.", "threshold_shift_of_all_cells_V": {"mean": -2.166, "standard_error": 0.126, "cells": 112, "mean_from_the_stack_with_no_layer": -1.906}, "r2SCAN": {"vacuum_step_hafnia_less_silica_eV": 0.664, "slab_gap_eV": 3.363, "highest_filled_state_shares": {"O": 0.95, "Si": 0.0, "Hf": 0.04, "Rb": 0.01}, "lowest_empty_state_shares": {"O": 0.66, "Si": 0.25, "Hf": 0.0, "Rb": 0.08}, "threshold_shift_V": -1.432, "largest_force_left_eV_per_angstrom": 0.069, "dopants": {"Rb": {"effective_coordination_number": 5.53, "oxygen_bond_angstrom": 2.889, "share_of_its_oxygens_on_Si": 0.62, "share_of_its_oxygens_on_Hf": 0.46}}, "Si_O_Si_bridges": 46, "oxygens_on_one_Si": 5, "O_O_bonds": 0}, "structure_from_the_learned_potentials": {"cell_angstrom": [10.5, 10.5, 30.0], "elements": "O Si Si O O Si Si O O Si O O O O O O Si Si O O O O O Si O O O O O Si O O Si Si Si O O O O O Si O Si O O Si O Si O O O O O O Si Si Si O Si O Si O O O O O Si Si Si O O O O O Hf O O O O O Hf O Hf O Hf O O O O Hf O O O O O Hf O Hf Hf O Hf O O Hf Hf O O O O Hf O O Hf O O Hf Hf O Hf Hf O Hf Hf O O O Hf O O O O Hf O Hf O O Hf Hf O O O O O O Rb O O Rb Rb Rb Rb O O Rb Rb Rb", "tags": "100010010110110111110011000011111010011100101100100110011100101100100111222212212121221211222221122221211212112212211212111111212112211222111111111111111111", "positions_angstrom": [[1.156, 3.286, 11.115], [0.858, 0.258, 6.87], [0.683, 7.931, 6.523], [0.767, 7.976, 8.153], [7.91, 2.418, 13.381], [5.648, 7.048, 6.777], [1.409, 3.101, 6.936], [4.537, 5.929, 13.574], [6.904, 7.275, 5.725], [3.227, 0.917, 11.765], [1.39, 7.789, 12.241], [8.52, 2.298, 8.398], [7.012, 9.987, 12.445], [4.86, 0.709, 11.792], [2.857, 6.079, 8.242], [2.314, 8.853, 10.003], [3.338, 5.186, 14.474], [6.269, 0.107, 11.138], [0.947, 6.224, 10.207], [3.401, 6.846, 10.839], [10.346, 3.455, 6.677], [1.143, 9.414, 5.989], [2.542, 1.997, 12.867], [0.247, 7.395, 11.142], [4.306, 6.373, 6.121], [8.108, 4.556, 7.176], [7.948, 8.412, 7.809], [8.141, 2.042, 5.925], [8.908, 8.783, 13.945], [7.804, 2.627, 9.807], [8.2, 4.815, 12.305], [4.294, 8.331, 12.421], [5.359, 7.183, 12.868], [8.178, 8.204, 6.189], [7.393, 9.149, 13.909], [1.36, 10.481, 8.393], [1.685, 6.778, 5.995], [3.075, 1.714, 10.337], [6.286, 9.558, 9.846], [2.544, 10.025, 12.096], [8.206, 0.493, 6.478], [6.148, 6.028, 7.925], [8.857, 3.306, 12.522], [6.993, 0.261, 7.573], [2.284, 4.54, 13.347], [2.844, 8.361, 11.52], [1.627, 2.932, 8.523], [8.802, 3.104, 7.002], [10.282, 8.827, 10.361], [5.395, 8.51, 7.506], [6.852, 3.969, 9.428], [8.956, 2.87, 10.916], [9.327, 6.957, 11.769], [9.749, 0.4, 6.993], [2.838, 5.842, 6.648], [2.254, 3.058, 9.963], [7.996, 6.119, 11.341], [6.46, 6.619, 11.716], [6.639, 9.308, 8.242], [1.596, 1.596, 6.302], [1.473, 3.295, 12.703], [2.412, 4.269, 6.363], [6.36, 7.832, 13.965], [6.876, 1.466, 10.444], [9.667, 7.594, 5.999], [8.064, 9.692, 5.484], [2.549, 5.962, 9.825], [0.899, 9.18, 9.244], [7.376, 5.182, 8.494], [8.151, 6.008, 9.697], [10.414, 3.29, 13.213], [3.118, 4.42, 10.08], [4.629, 6.584, 22.705], [4.299, 8.334, 24.516], [3.15, 10.084, 24.09], [7.108, 4.834, 24.47], [0.71, 4.901, 20.886], [9.552, 8.337, 24.513], [7.15, 10.088, 22.51], [8.59, 0.854, 20.294], [0.487, 1.334, 22.983], [1.632, 3.969, 18.296], [5.743, 4.833, 22.991], [0.751, 6.628, 18.697], [3.153, 3.084, 24.087], [1.856, 4.84, 24.466], [6.271, 7.209, 18.537], [7.156, 6.578, 22.508], [6.874, 3.1, 19.103], [7.039, 10.169, 20.401], [4.626, 3.084, 22.697], [4.625, 10.087, 22.705], [9.878, 6.588, 22.7], [1.854, 1.334, 24.456], [9.551, 4.84, 24.516], [1.795, 9.879, 20.27], [3.366, 6.587, 18.501], [8.406, 6.584, 24.093], [5.742, 1.336, 22.995], [9.549, 1.33, 24.511], [8.405, 3.085, 24.098], [8.28, 8.484, 20.343], [1.901, 3.088, 22.504], [1.722, 3.095, 20.332], [4.933, 3.431, 19.964], [7.157, 3.085, 22.512], [3.286, 9.926, 18.942], [9.877, 3.088, 22.708], [0.983, 1.251, 20.845], [9.826, 8.087, 19.093], [9.871, 10.084, 22.695], [7.11, 8.334, 24.462], [10.147, 4.839, 18.573], [1.901, 10.081, 22.503], [1.906, 6.584, 22.503], [8.076, 2.696, 20.531], [7.089, 6.724, 20.313], [4.296, 1.339, 24.516], [4.432, 8.261, 19.029], [3.153, 6.583, 24.091], [3.402, 2.154, 19.891], [6.776, 8.804, 17.053], [2.106, 6.39, 20.355], [8.71, 8.266, 17.418], [4.589, 3.981, 18.085], [9.802, 3.152, 19.615], [0.492, 4.838, 22.989], [6.037, 4.976, 20.872], [1.858, 8.336, 24.46], [0.494, 9.669, 18.728], [0.587, 8.229, 20.873], [8.405, 10.084, 24.092], [7.107, 1.338, 24.471], [3.087, 4.965, 17.35], [5.764, 8.409, 20.789], [4.298, 4.83, 24.51], [0.491, 8.338, 22.985], [5.739, 8.336, 22.991], [3.085, 8.113, 20.602], [6.002, 1.447, 20.901], [8.735, 6.025, 19.478], [6.597, 10.155, 18.438], [3.261, 4.679, 20.496], [9.491, 4.592, 16.851], [10.195, 0.149, 12.667], [3.956, 4.068, 15.468], [4.774, 8.664, 17.031], [6.846, 4.887, 16.817], [5.673, 1.684, 14.428], [10.04, 6.351, 14.743], [9.376, 1.182, 17.542], [6.925, 9.913, 15.297], [2.541, 6.085, 15.565], [5.256, 3.879, 11.726], [4.405, 1.188, 17.468], [2.034, 8.642, 16.483]]}, "structure_after_r2SCAN": {"cell_angstrom": [10.5, 10.5, 30.0], "elements": "O Si Si O O Si Si O O Si O O O O O O Si Si O O O O O Si O O O O O Si O O Si Si Si O O O O O Si O Si O O Si O Si O O O O O O Si Si Si O Si O Si O O O O O Si Si Si O O O O O Hf O O O O O Hf O Hf O Hf O O O O Hf O O O O O Hf O Hf Hf O Hf O O Hf Hf O O O O Hf O O Hf O O Hf Hf O Hf Hf O Hf Hf O O O Hf O O O O Hf O Hf O O Hf Hf O O O O O O Rb O O Rb Rb Rb Rb O O Rb Rb Rb", "tags": "100010010110110111110011000011111010011100101100100110011100101100100111222212212121221211222221122221211212112212211212111111212112211222111111111111111111", "positions_angstrom": [[1.123, 3.252, 11.053], [0.858, 0.258, 6.87], [0.683, 7.931, 6.523], [0.767, 7.976, 8.153], [7.96, 2.43, 13.355], [5.648, 7.048, 6.777], [1.409, 3.101, 6.936], [4.576, 6.04, 13.403], [6.904, 7.275, 5.725], [3.234, 0.958, 11.765], [1.448, 7.811, 12.22], [8.52, 2.298, 8.398], [7.077, 10.035, 12.286], [4.866, 0.764, 11.79], [2.857, 6.079, 8.242], [2.328, 8.887, 9.978], [3.319, 5.33, 14.25], [6.239, 0.156, 11.077], [0.972, 6.229, 10.207], [3.429, 6.882, 10.798], [10.346, 3.455, 6.677], [1.143, 9.414, 5.989], [2.522, 2.047, 12.839], [0.287, 7.402, 11.153], [4.306, 6.373, 6.121], [8.108, 4.556, 7.176], [7.948, 8.412, 7.809], [8.141, 2.042, 5.925], [8.993, 8.919, 13.73], [7.804, 2.644, 9.803], [8.155, 4.826, 12.25], [4.382, 8.434, 12.274], [5.433, 7.281, 12.747], [8.178, 8.204, 6.189], [7.473, 9.256, 13.74], [1.36, 10.481, 8.393], [1.685, 6.778, 5.995], [3.09, 1.723, 10.32], [6.236, 9.588, 9.805], [2.556, 10.06, 12.076], [8.206, 0.493, 6.478], [6.148, 6.028, 7.925], [8.868, 3.354, 12.502], [6.993, 0.261, 7.573], [2.308, 4.656, 13.097], [2.881, 8.404, 11.482], [1.627, 2.932, 8.523], [8.802, 3.104, 7.002], [10.295, 8.824, 10.362], [5.395, 8.51, 7.506], [6.852, 3.969, 9.428], [8.96, 2.874, 10.903], [9.379, 6.92, 11.753], [9.749, 0.4, 6.993], [2.838, 5.842, 6.648], [2.267, 3.061, 9.953], [8.032, 6.139, 11.293], [6.511, 6.691, 11.593], [6.639, 9.308, 8.242], [1.596, 1.596, 6.302], [1.47, 3.358, 12.631], [2.412, 4.269, 6.363], [6.46, 7.911, 13.826], [6.832, 1.508, 10.378], [9.667, 7.594, 5.999], [8.064, 9.692, 5.484], [2.567, 5.968, 9.83], [0.899, 9.18, 9.244], [7.376, 5.182, 8.494], [8.202, 6.002, 9.651], [10.426, 3.378, 13.168], [3.123, 4.425, 10.084], [4.549, 6.918, 22.338], [4.219, 8.668, 24.149], [3.07, 10.418, 23.723], [7.028, 5.168, 24.103], [0.617, 5.246, 20.51], [9.472, 8.671, 24.146], [7.07, 10.422, 22.144], [8.516, 1.166, 19.918], [0.407, 1.668, 22.617], [1.544, 4.246, 17.948], [5.663, 5.168, 22.625], [0.656, 6.927, 18.309], [3.073, 3.418, 23.721], [1.776, 5.174, 24.099], [6.159, 7.506, 18.192], [7.076, 6.912, 22.142], [6.844, 3.456, 18.781], [6.966, 10.494, 20.045], [4.546, 3.418, 22.33], [4.545, 10.421, 22.339], [9.798, 6.922, 22.334], [1.774, 1.668, 24.089], [9.471, 5.174, 24.15], [1.676, 10.206, 19.9], [3.274, 6.905, 18.159], [8.326, 6.919, 23.726], [5.661, 1.67, 22.628], [9.469, 1.664, 24.145], [8.325, 3.419, 23.732], [8.188, 8.804, 19.958], [1.821, 3.422, 22.137], [1.634, 3.407, 19.989], [4.879, 3.722, 19.665], [7.077, 3.419, 22.145], [3.139, 10.224, 18.546], [9.797, 3.422, 22.341], [0.894, 1.566, 20.48], [9.742, 8.392, 18.725], [9.791, 10.418, 22.328], [7.03, 8.668, 24.095], [10.056, 5.134, 18.258], [1.821, 10.416, 22.136], [1.825, 6.918, 22.137], [8.031, 3.007, 20.202], [7.003, 7.042, 19.971], [4.216, 1.673, 24.149], [4.319, 8.583, 18.69], [3.073, 6.917, 23.724], [3.316, 2.469, 19.548], [6.692, 9.063, 16.791], [2.015, 6.72, 20.008], [8.63, 8.469, 17.042], [4.553, 4.28, 17.786], [9.764, 3.45, 19.306], [0.412, 5.172, 22.622], [5.936, 5.318, 20.514], [1.778, 8.67, 24.094], [0.371, 9.99, 18.349], [0.497, 8.546, 20.492], [8.324, 10.418, 23.725], [7.027, 1.673, 24.104], [3.031, 5.232, 17.101], [5.673, 8.743, 20.418], [4.218, 5.164, 24.144], [0.411, 8.672, 22.618], [5.659, 8.67, 22.625], [2.994, 8.451, 20.25], [5.918, 1.776, 20.526], [8.628, 6.317, 19.13], [6.504, 10.494, 18.084], [3.177, 5.005, 20.121], [9.395, 4.77, 16.55], [10.172, 0.314, 12.474], [3.886, 4.193, 15.228], [4.694, 8.98, 16.67], [6.782, 5.217, 16.508], [5.719, 1.844, 14.407], [10.068, 6.622, 14.714], [9.285, 1.588, 17.162], [6.962, 10.104, 15.024], [2.516, 6.286, 15.266], [5.287, 3.915, 11.735], [4.201, 1.536, 17.17], [1.987, 8.936, 16.115]]}, "run_times": ["melt and quench of 2 cells with the learned potential PET-MAD, 64 runs (156 atoms): 2,021 to 5,232 s each on 4 vCPUs (AMD EPYC, Intel Xeon).", "r²SCAN relaxation, 121 runs (156 atoms): 140 to 1,164 s each on 16 vCPUs (AMD EPYC, Intel Xeon).", "HSE06 single point, 4 runs (156 atoms): 389 to 1,005 s each on 16 vCPUs (AMD EPYC, Intel Xeon)."]}